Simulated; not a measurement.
{"formula": "CrMo2S4", "space_group": "C2/c", "property": "a calculation that gave no result", "of": {"calculation": "the dielectric response"}, "method": {"name": "the dielectric response, for the crystal as relaxed in r²SCAN", "program": "dft"}, "notes": ["Perturbation theory here doesn't take r²SCAN with spin. So this calculation moves atoms for the vibrations and the Born charges, and takes the electronic permittivity from HSE06, or failing that from PBEsol. It also repeats the whole in PBEsol, for comparison. But where the gap on the k-mesh is under 0.3 eV, it first relaxes the crystal again, with a U or in PBEsol, and in PBEsol perturbation theory gives everything.", "The remaining notes are on the crystal's structure and ground state.", "A measured crystal that otherwise matches it is reported with a distortion to a lower symmetry, which the calculated one lacks.", "r²SCAN can give a metal moments that are too large, or that the real one lacks, and can choose the wrong order."], "caution": "The crystal's structure or ground state is in some doubt; see the notes after the results.", "structure": {"cell": {"a": 11.921, "b": 6.555, "c": 13.018, "beta": 113.76}, "sites": [["Cr", "4e", 0, 0.1235, 0.25], ["Cr", "4e", 0, 0.6318, 0.25], ["Mo", "8f", 0.1532, 0.1491, 0.5064], ["Mo", "8f", 0.1604, 0.3983, 0.0077], ["S", "8f", 0.0039, 0.1302, 0.606], ["S", "8f", 0.0111, 0.3824, 0.1133], ["S", "8f", 0.2167, 0.1279, 0.3545], ["S", "8f", 0.2338, 0.3777, 0.8655]], "relaxed_in": "r²SCAN", "starting_structure": "a measured one from the Crystallography Open Database"}, "ground_state": {"method": "r²SCAN", "program": "dft", "energy_above_hull_meV_per_atom": 15, "magnetic_order": "antiferromagnetic"}, "notes_on_the_results": {"notes": ["It was stopped before it finished.", "The remaining notes are on the crystal's structure and ground state.", "The crystal's relaxation began in space group Cc with 28 atoms in the primitive cell, and ended within 0.03 Å of the higher symmetry of space group C2/c.", "The ground state's bands, in r²SCAN, touch or overlap only slightly, and that functional can close a real gap."]}, "run_times": {"this_calculation": ["r²SCAN+U single point, 7 runs (56 atoms, spin-polarised): from 29 s to 1.7 min (both of those: 12 k-points) on 16 vCPUs, summing to 7.1 min.", "r²SCAN+U search for the lowest filling of the orbitals (56 atoms, 4 k-points, spin-polarised, light settings): 1.9 min on 16 vCPUs (Intel Xeon).", "r²SCAN+U relaxation, 2 runs (56 atoms, spin-polarised): 85 s (20 k-points, 2 steps) and 11 min (54 k-points, 16 steps) on 16 vCPUs (Intel Xeon).", "r²SCAN+U single point with band energies, 3 runs (56 atoms, 48 k-points, spin-polarised): from 1.9 min (bands at 54 k-points) to 3.7 min (bands at 111 k-points) on 16 vCPUs, summing to 8.4 min.", "r²SCAN+U finite-difference Γ-point phonons with their ground state, unfinished (56 atoms, 48 k-points, spin-polarised): 20 h on 16 vCPUs (AMD EPYC).", "Together these used 328 vCPU-hours."]}}